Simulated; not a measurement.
{"formula": "KVO2(IO3)2·H2O", "space_group": "P2_12_12_1", "property": "band gap", "method": {"name": "HSE06, without phonons or spin–orbit coupling, but for the values that name the coupling", "program": "dft"}, "notes": ["HSE06's band edges were sought on its k-mesh, at points where the ground state's bands lie at or near their edges, and where its own levels pointed to a narrower gap. So a place that symmetry doesn't fix is usually taken from those bands, and is only rough.", "The change that spin–orbit coupling makes to the gap is from HSE06 made self-consistent with it.", "Coordinates of k are in the reciprocal axes of the conventional cell."], "structure": {"cell": {"a": 5.864, "b": 8.71, "c": 16.571}, "sites": [["K", "4a", 0.186, 0.1683, 0.2577], ["V", "4a", 0.2056, 0.4971, 0.5908], ["H", "4a", -0.0141, 0.0626, 0.6708], ["H", "4a", 0.1357, 0.1742, 0.7239], ["I", "4a", 0.1439, 0.8709, 0.0653], ["I", "4a", 0.2249, 0.2633, 0.9013], ["O", "4a", 0.0545, 0.1651, 0.6716], ["O", "4a", 0.0202, 0.4784, 0.363], ["O", "4a", 0.0214, 0.8707, 0.6296], ["O", "4a", 0.078, 0.0915, 0.9468], ["O", "4a", 0.0824, 0.6789, 0.1065], ["O", "4a", 0.0879, 0.3424, 0.511], ["O", "4a", 0.1101, 0.381, 0.0528], ["O", "4a", 0.1716, 0.5295, 0.6859], ["O", "4a", 0.1926, 0.8171, 0.3057]], "relaxed_in": "r²SCAN", "starting_structure": "a measured one from the Crystallography Open Database"}, "values": {"band_gap_eV": 4.49, "gap_type": "indirect", "valence_top_at": "zone-boundary point k = (0, 0.5, 0)", "conduction_bottom_at": "zone-boundary point k = (0.5, 0, 0)", "least_direct_gap_eV": 4.57, "least_direct_gap_at": "near k = (0.17, 0.23, 0)", "band_gap_with_spin_orbit_eV": 4.45, "least_direct_gap_with_spin_orbit_eV": 4.53}, "ground_state": {"method": "r²SCAN", "program": "dft", "energy_above_hull_meV_per_atom": 0, "band_gap_eV": 3.32, "band_gap_with_spin_orbit_eV": 3.3, "magnetic_order": "none"}, "notes_on_the_results": {"on_the_method": {"known_error": "In our tests on 35 oxides of early transition metals to which it gave over 4 eV, HSE06's gap was always wider than the measured one, mostly an edge of absorption, by 1.0 eV on average."}}, "run_times": {"this_property": ["HSE06 single point with band energies, 2 runs (60 atoms): 73 s (6 k-points, bands at 4 k-points) and 97 s (8 k-points, bands at 7 k-points) on 32 vCPUs (Intel Xeon).", "HSE06+SOC single point with band energies (60 atoms, 6 k-points, bands at 4 k-points): 13 min on 32 vCPUs (Intel Xeon).", "Together these used 8.5 vCPU-hours."]}}